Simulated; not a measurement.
{"formula": "MnCmO4", "space_group": "I4_1/amd", "property": "band gap", "method": {"name": "HSE06, without phonons or spin–orbit coupling, but for the values that name the coupling", "program": "dft", "known_error": "We have no test on such magnets, and in our tests on four magnetic dioxides of actinides HSE06 missed the measured gap by 0.3 eV on average."}, "notes": ["HSE06's band edges were sought on its k-mesh, at points where the ground state's bands lie at or near their edges, and where its own levels pointed to a narrower gap. So a place that symmetry doesn't fix is usually taken from those bands, and is only rough.", "Excitations within a partly filled d shell can absorb light far below this gap.", "That is with the moments along c, and is only an estimate, since a magnet's band edges may be other states in the two methods.", "Coordinates of k are in the reciprocal axes of the conventional cell.", "The remaining notes are on the crystal's structure and ground state.", "Nearly all the compounds of Cm from which the hull is built are copies of like elements' compounds, so a missing competing phase is likelier than usual.", "r²SCAN+U can choose the wrong magnetic order, or give one to a crystal that really has none."], "values": {"band_gap_eV": 2.97, "gap_type": "indirect", "valence_top_at": "zone-boundary point k = (0.5, 0.5, 0.5)", "conduction_bottom_at": "near k = (0, 0, 0.55)", "least_direct_gap_eV": 3.02, "least_direct_gap_at": "near k = (0, 0, 0.5)", "band_gap_with_spin_orbit_eV": 2.61, "sizes_of_the_largest_moments_within_atomic_spheres_μB": {"Cm": 6.45, "Mn": 1.6}}, "structure": {"origin_choice": 2, "cell": {"a": 7.248, "c": 6.351}, "sites": [["Mn", "4a", 0, 0.75, 0.125], ["Cm", "4b", 0, 0.25, 0.375], ["O", "16h", 0, 0.0705, 0.7041]], "relaxed_in": "r²SCAN+U (U = 1.7 eV on Mn)", "starting_structure": "a guess, made by putting other elements into another crystal's structure, with its cell estimated from like compounds, by learned potentials and a fit to DFT's volumes"}, "ground_state": {"method": "r²SCAN+U", "program": "dft", "energy_above_hull_meV_per_atom": 83, "band_gap_eV": 1.56, "band_gap_with_spin_orbit_eV": 1.2, "magnetic_order": "antiferromagnetic"}, "notes_on_the_results": {"notes": ["The gap with spin–orbit coupling is HSE06's, less the 0.36 eV that the coupling takes from the gap in r²SCAN+U on this structure."]}, "run_times": {"this_property": ["HSE06 single point with band energies (12 atoms, 45 k-points, bands at 7 k-points, spin-polarised): 5.3 min on 16 vCPUs (Intel Xeon)."]}}